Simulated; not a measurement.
{"formula": "LiTaF6", "space_group": "Fm-3m", "property": "refractive index and optical absorption", "method": {"name": "r²SCAN by independent particles, moved to HSE06's gap, without excitons, local fields, phonons or spin–orbit coupling", "program": "dft", "known_error": "In our tests on 54 crystals with direct gaps over 1.2 eV, it missed the refractive index measured below the gap by 3% on average, while Abbe numbers were about a quarter too high, and absorption near the edge was often only half the measured."}, "notes": ["The onsets share the error of HSE06's gap. We have no test on such crystals, and in our tests on other compounds of early transition metals HSE06 was usually wider than the measured gap, mostly an edge of absorption, by 0.4 to 1.0 eV.", "The remaining notes are on the crystal's structure and ground state.", "The gap of a halide in r²SCAN is typically 25 to 35% too narrow, by our tests.", "With spin–orbit coupling a gap in r²SCAN is usually too narrow, so it needn't be nearer the real one than the gap without."], "caution": "Some of these results are doubtful; see the notes after them.", "values": {"refractive_index_at_long_wavelengths": 1.44, "electronic_permittivity": 2.09, "refractive_index_at_589_nm": 1.45, "abbe_number": 67, "onset_of_direct_absorption_at_1_per_μm_eV": 8.53, "onset_above_band_gap_eV": 0.05, "onset_of_direct_absorption_at_10_per_μm_eV": 9.02, "direct_absorption_at_589_nm_per_μm": 0, "efficiency_of_an_ideal_solar_cell_0.5_μm_thick_by_direct_absorption_percent": 0.0}, "structure": {"cell": {"a": 7.823}, "sites": [["Li", "4a", 0, 0, 0], ["Ta", "4b", 0.5, 0.5, 0.5], ["F", "24e", 0.2566, 0, 0]], "relaxed_in": "r²SCAN", "starting_structure": "a calculated one from the Alexandria database"}, "ground_state": {"method": "r²SCAN", "program": "dft", "energy_above_hull_meV_per_atom": 0, "magnetic_order": "none"}, "notes_on_the_results": {"notes": ["Every transition is moved up by 1.53 eV, which makes the least direct gap 8.48 eV, as in HSE06. That is also its band gap.", "The transition across r²SCAN's least direct gap, at Γ, is forbidden or nearly so: its Kane energy 2|p|²/m is under 0.01 eV. The first transition at that point whose mean Kane energy is 1 eV or more lies 0.56 eV higher.", "Up to 15 eV, the mean ε₂, smoothed by 0.1 eV, has peaks of 7.9 at 9.2 eV and 4.4 at 14.4 eV.", "Spin–orbit coupling, which is left out, narrows the least direct gap by 0.15 eV, and may move the onsets by as much."]}, "run_times": {"this_property": ["HSE06 single point (8 atoms, 4×4×4 k-mesh): 5 s on 16 vCPUs (Intel Xeon).", "r²SCAN single point with independent-particle optics (8 atoms, 5×5×5 k-mesh, 64 bands, k·p interpolation between the k-points): 20 s on 4 vCPUs (Intel Xeon).", "r²SCAN single point with independent-particle optics (8 atoms, 5×5×5 k-mesh, 1 k-point for the optics, 25 empty bands): 6 s on 4 vCPUs (Intel Xeon).", "Together these used 3.1 vCPU-minutes."]}}